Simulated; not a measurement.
{"subject": "A step of wet etching: the Ge–Si bond of Ge(SiH₃)(OH)₂–SiH₃, attacked in water by F⁻ with NH₄⁺, with 3 further water molecules", "context": "The cluster is a free molecule that stands for one site of SiGe, with no lattice to hold it. The etchant is met in ammonium fluoride. Clusters and etchants are crossed systematically, so this needn't be a workable etch, and one step's rate isn't a film's etch rate.", "cluster_smiles": "[OH][Ge:1]([OH])([SiH3])[SiH3:2]", "etchant_smiles": "[F-:3].[NH4+]", "numbered_atoms": "1 is the centre, 2 leaves it, and 3 or an atom like it attacks. Protons on N, O, S and halogens are free to move, so the names are of the starting forms.", "total_charge": 0, "method": {"search": "A learned potential (OrbMol-v2), with a correction for the solvent that we fitted to DFT, searched at random for the complexes, intermediates and saddles, with protons passing directly or by way of the other molecules. It kept only paths on which the named etchant breaks the named bond, though a water may bind the centre too, and which leave the cluster's other bonds whole. So an attack by another of the molecules, on another bond or on a capping group may be faster. Most of that search ran on a quicker network that we taught to copy the potential, which then refined the lowest. All structures are closed shells, so no path by way of radicals, or of the solid's own electrons and holes, was searched.", "structures_and_vibrations": "B3LYP-D4 in PySCF, in a C-PCM continuum of water with SMD's radii (but at least 2 Å for metals), then converged the lowest candidates, followed each saddle downhill to both its ends by relaxations in short steps, and gave the vibrations, by differences of its forces. Its basis is def2-SVP on H to F, and def2-TZVP on heavier atoms without the main groups' f functions, with diffuse functions on N, chalcogens and halogens. Every structure, vibration and energy here is from DFT or beyond. ", "energies": "Final energies are single points by PySCF, in the def2-TZVPD basis with density fitting, in SMD's continuum of water at 25 °C, with SMD18's radii for Br and I and at least 2 Å for each metal. Elements past Kr have def2's scalar-relativistic core potentials, and there is no other relativity, no spin–orbit coupling and no counterpoise correction. The second continuum is C-PCM, with 1.2 times the van der Waals radii (1.32 Å for H, and at least 2.4 Å for metals) and no surface tensions. The values in a vacuum are on the same structures. There most ions with two or more negative charges don't bind their last electrons, which only the basis holds in. CCSD(T) is a composite estimate of its basis limit in a vacuum, with ωB97M-V's solvation energy added: Hartree–Fock in quadruple zeta, MP2's correlation extrapolated from triple and quadruple zeta (both by PySCF), and Psi4's DLPNO-CCSD(T) less its local MP2 in triple zeta, with its normal cut-offs, but for a tight one on pairs and looser ones on triples. The bases are jun-cc-pV(n+d)Z for H, B to F and Al to Cl, cc-pwCVnZ for the d block, and aug-cc-pwCVnZ less its highest diffuse shell for the heavier p block, with core potentials from Cu on. The d block's outer cores and the heavier p block's d shells are correlated, and other cores are frozen. On 14 small reactions of ours, the local approximation was 0.014 eV (0.6% of their mean size) from canonical CCSD(T) on average, and at most 0.04 eV (3%), and bound every complex a little too weakly.", "charges_and_bond_orders": "Charges, Wiberg's bond orders (both in intrinsic atomic orbitals) and frontier levels are ωB97M-V's in SMD. Atoms are numbered by their lines in that point's own structure, and angles are in degrees.", "free_energies": "A free energy adds to each method's energy the zero-point and thermal terms of a rigid rotor and harmonic oscillator, with Grimme's free-rotor entropy for soft modes, at 1 mol/L. Each state is the lowest arrangement that was found for it, with no symmetry number or entropy of conformers, so values are for one bond. Changes of conformer and of hydrogen bonds, the moves of protons away from an intermediate's centre or within the reactants' and products' complexes, and a metal's uptake of water are all taken to be fast.", "barriers_and_rates": "The barrier is the largest rise in free energy along the path, from the separate reactants, their complex, or any intermediate that is reached before that rise's top. B3LYP-D4, with estimated thermal terms, judges which minima off the path are so reached. But where such a minimum seemed deep enough to raise the barrier, and its way in lay within about 30 kJ/mol of that top, ωB97M-V at 25 °C settles it for all methods. Every method's barrier is along the path that is lowest by ωB97M-V, which needn't be its own lowest. Rates are Eyring's, with no tunnelling or recrossing. The continuum is that of pure water at 25 °C at every temperature, which is a rough stand-in for a hot or concentrated bath, and its own entropy is counted in the energy. Bringing molecules together costs a gas's entropy here, so a barrier from the separate reactants probably grows too fast with temperature, by roughly 15 kJ/mol in 100 K, and these rates give no reliable activation energy."}, "known_errors": "These calculations missed their check against measurements, in every method. On 31 measured rates of molecules in water, ωB97M-V's barriers are 13 kJ/mol (17%) off on average, which is over a hundredfold in rate. It orders 49 of 53 clearly different pairs of molecules' rates rightly, but its differences are about as far off as the measured ones are large. Against 19 etch rates of Si, Ge and their compounds, each taken as one site's barrier, it's 27 kJ/mol (30%) off, and orders only 16 of 21 clear pairs rightly, so it doesn't predict selectivities. Its 22 activation energies are 30 kJ/mol (51%) too low on average. No molecule tested an oxidation, fluoride's attack on Si, or any bond of Si or Ge but Si–O, and nothing tested HfO₂, ZrO₂, a low-k film or any III–V compound but AlN. For bonds of Ge, ωB97M-V rightly makes SiGe slower than Si in TMAH, but with a barrier 40 kJ/mol (46%) too high. That of Ge in H₂O₂ is 57 (83%) too high, which wrongly makes it slower than Si there, though it really etches far faster. In our own tests, three new searches in place of the one, with an earlier and less thorough way of following them up, moved 102 barriers by 4 kJ/mol (6%) on average, 13 of them by over 10, and by at most 26. Converging and vibrating the structures again in a triple-zeta basis on every atom moved 21 smaller cases' barriers by 1.2 kJ/mol (1.4%) on average, and by at most 4. The forces leave out the grid's response. Adding it, on a finer grid, moved 34 structures' free energies by 0.3 kJ/mol on average (0.4% of a typical barrier), and by at most 3.", "separate_reactants": {"about": "The zero of every level is the cluster alone at 1 mol/L, and the etchant together with its waters at 1 mol/L, each in the continuum. That leaves out the coming together of F⁻ and NH₄⁺ from a dilute bath, whose free energy is −6 kJ/mol by ωB97M-V at 1 mol/L, from three waters round each. The etchant's waters are arranged as in a further search, for forms with fewer hydrogen bonds, whose softer vibrations lower the free energy. ", "cluster": {"centre": "Ge2", "centre's_charge": 0.85, "centre's_neighbours": [{"atoms": "Ge2–Si5", "group": "SiH₃, which leaves", "length_ang": 2.409, "bond_order": 0.93, "charge": 0.41}, {"atoms": "Ge2–O1", "group": "OH", "length_ang": 1.83, "bond_order": 0.74, "charge": -0.89, "hydrogen_bonds_accepted": 0, "angle_from_the_leaving_atom": 109}, {"atoms": "Ge2–O3", "group": "OH", "length_ang": 1.83, "bond_order": 0.74, "charge": -0.89, "hydrogen_bonds_accepted": 0, "angle_from_the_leaving_atom": 110}, {"atoms": "Ge2–Si4", "group": "SiH₃", "length_ang": 2.398, "bond_order": 0.96, "charge": 0.44, "angle_from_the_leaving_atom": 123}], "highest_filled_eV": -9.511, "lowest_empty_eV": 0.824}, "etchant_with_its_waters": {"molecules": "F⁻ + NH₄⁺ + 3 H₂O", "highest_filled_eV": -11.274, "imaginary_modes_counted_as_real_per_cm": ["50i", "33i", "23i", "15i"]}}, "mechanism": "associative: the centre takes a new group, and the bond breaks afterwards", "lowest_path_found": [{"point": "the reactants' complex", "molecules": "GeSi₂H₈O₂ + F⁻ + NH₄⁺ + 3 H₂O", "free_energy_at_25_C_kJ_per_mol": {"ωB97M-V": 28.7, "PBE0-D3(BJ)": 19.4, "r²SCAN-D4": 19.7, "LC-ωPBE-D3(BJ)": 30.3, "ωB97M-V in C-PCM": 17.7}, "energy_without_thermal_terms_by_ωB97M-V_kJ_per_mol": -54.3, "centre": "Ge2", "centre's_charge": 0.83, "centre's_neighbours": [{"atoms": "Ge2–Si5", "group": "SiH₃, which leaves", "length_ang": 2.397, "bond_order": 0.96, "charge": 0.44}, {"atoms": "Ge2–O1", "group": "OH", "length_ang": 1.827, "bond_order": 0.74, "charge": -0.86, "hydrogen_bonds_accepted": 1, "angle_from_the_leaving_atom": 103}, {"atoms": "Ge2–O3", "group": "OH", "length_ang": 1.827, "bond_order": 0.75, "charge": -0.87, "hydrogen_bonds_accepted": 1, "angle_from_the_leaving_atom": 104}, {"atoms": "Ge2–Si4", "group": "SiH₃", "length_ang": 2.409, "bond_order": 0.94, "charge": 0.41, "angle_from_the_leaving_atom": 124}]}, {"point": "saddle 1", "what": "Between the two ends of its descents, Ge2–F6 forms.", "unstable_mode_per_cm": "51i", "that_mode_mostly_changes": ["Ge2–F6"], "free_energy_at_25_C_kJ_per_mol": {"ωB97M-V": 43.6, "PBE0-D3(BJ)": 42.3, "r²SCAN-D4": 40.7, "LC-ωPBE-D3(BJ)": 45.9, "ωB97M-V in C-PCM": 41.5}, "energy_without_thermal_terms_by_ωB97M-V_kJ_per_mol": -27.3, "centre": "Ge2", "centre's_charge": 0.85, "centre's_neighbours": [{"atoms": "Ge2–Si5", "group": "SiH₃, which leaves", "length_ang": 2.404, "bond_order": 0.94, "charge": 0.41}, {"atoms": "Ge2–O1", "group": "OH", "length_ang": 1.838, "bond_order": 0.7, "charge": -0.87, "hydrogen_bonds_accepted": 1, "angle_from_the_leaving_atom": 111}, {"atoms": "Ge2–O3", "group": "OH", "length_ang": 1.84, "bond_order": 0.72, "charge": -0.84, "hydrogen_bonds_accepted": 1, "angle_from_the_leaving_atom": 103}, {"atoms": "Ge2–Si4", "group": "SiH₃", "length_ang": 2.406, "bond_order": 0.94, "charge": 0.43, "angle_from_the_leaving_atom": 122}, {"atoms": "Ge2–F6", "group": "F", "length_ang": 2.884, "bond_order": 0.05, "charge": -0.7, "hydrogen_bonds_accepted": 3, "angle_from_the_leaving_atom": 83}]}, {"point": "intermediate 1", "what": "an adduct", "molecules": "GeSi₂H₈O₂F⁻ + NH₄⁺ + 3 H₂O", "free_energy_at_25_C_kJ_per_mol": {"ωB97M-V": 37.4, "PBE0-D3(BJ)": 38.6, "r²SCAN-D4": 34.7, "LC-ωPBE-D3(BJ)": 44.9, "ωB97M-V in C-PCM": 25.3}, "energy_without_thermal_terms_by_ωB97M-V_kJ_per_mol": -41.5, "centre": "Ge2", "centre's_charge": 0.88, "centre's_neighbours": [{"atoms": "Ge2–Si5", "group": "SiH₃, which leaves", "length_ang": 2.393, "bond_order": 0.94, "charge": 0.41}, {"atoms": "Ge2–O1", "group": "OH", "length_ang": 1.907, "bond_order": 0.6, "charge": -0.88, "hydrogen_bonds_accepted": 1, "angle_from_the_leaving_atom": 97}, {"atoms": "Ge2–O3", "group": "OH", "length_ang": 1.851, "bond_order": 0.68, "charge": -0.85, "hydrogen_bonds_accepted": 1, "angle_from_the_leaving_atom": 118}, {"atoms": "Ge2–Si4", "group": "SiH₃", "length_ang": 2.394, "bond_order": 0.94, "charge": 0.42, "angle_from_the_leaving_atom": 125}, {"atoms": "Ge2–F6", "group": "F", "length_ang": 2.194, "bond_order": 0.24, "charge": -0.69, "hydrogen_bonds_accepted": 1, "angle_from_the_leaving_atom": 81}]}, {"point": "saddle 2", "what": "Between the two ends of its descents, Ge2–Si5 breaks.", "unstable_mode_per_cm": "60i", "that_mode_mostly_changes": ["Ge2–Si5"], "free_energy_at_25_C_kJ_per_mol": {"ωB97M-V": 138.0, "PBE0-D3(BJ)": 134.7, "r²SCAN-D4": 135.5, "LC-ωPBE-D3(BJ)": 156.6, "ωB97M-V in C-PCM": 124.8}, "energy_without_thermal_terms_by_ωB97M-V_kJ_per_mol": 56.3, "centre": "Ge2", "centre's_charge": 1.32, "centre's_neighbours": [{"atoms": "Ge2–Si5", "group": "SiH₃, which leaves", "length_ang": 3.568, "bond_order": 0.11, "charge": -0.28}, {"atoms": "Ge2–O1", "group": "OH", "length_ang": 1.791, "bond_order": 0.78, "charge": -0.85, "hydrogen_bonds_accepted": 1, "angle_from_the_leaving_atom": 93}, {"atoms": "Ge2–O3", "group": "OH", "length_ang": 1.811, "bond_order": 0.73, "charge": -0.84, "hydrogen_bonds_accepted": 1, "angle_from_the_leaving_atom": 69}, {"atoms": "Ge2–Si4", "group": "SiH₃", "length_ang": 2.382, "bond_order": 0.92, "charge": 0.44, "angle_from_the_leaving_atom": 73}, {"atoms": "Ge2–F6", "group": "F", "length_ang": 1.806, "bond_order": 0.58, "charge": -0.6, "hydrogen_bonds_accepted": 0, "angle_from_the_leaving_atom": 163}]}, {"point": "intermediate 2", "what": "an intermediate with the bond broken and a new group on the centre", "molecules": "GeSiH₅O₂F + SiH₃⁻ + NH₄⁺ + 3 H₂O", "free_energy_at_25_C_kJ_per_mol": {"ωB97M-V": 132.1, "PBE0-D3(BJ)": 127.2, "r²SCAN-D4": 126.9, "LC-ωPBE-D3(BJ)": 147.4, "ωB97M-V in C-PCM": 123.5}, "energy_without_thermal_terms_by_ωB97M-V_kJ_per_mol": 57.4, "centre": "Ge2", "centre's_charge": 1.36, "centre's_neighbours": [{"atoms": "Ge2–Si5", "group": "SiH₃, which leaves", "length_ang": 4.165, "bond_order": 0, "charge": -0.27}, {"atoms": "Ge2–O1", "group": "OH", "length_ang": 1.786, "bond_order": 0.8, "charge": -0.85, "hydrogen_bonds_accepted": 1, "angle_from_the_leaving_atom": 131}, {"atoms": "Ge2–O3", "group": "OH", "length_ang": 1.79, "bond_order": 0.78, "charge": -0.85, "hydrogen_bonds_accepted": 1, "angle_from_the_leaving_atom": 50}, {"atoms": "Ge2–Si4", "group": "SiH₃", "length_ang": 2.392, "bond_order": 0.92, "charge": 0.42, "angle_from_the_leaving_atom": 68}, {"atoms": "Ge2–F6", "group": "F", "length_ang": 1.796, "bond_order": 0.59, "charge": -0.6, "hydrogen_bonds_accepted": 0, "angle_from_the_leaving_atom": 123}]}, {"point": "saddle 3", "what": "Between the two ends of its descents, H11 moves from O1 to O8 and H23 moves from O8 to Si5.", "unstable_mode_per_cm": "1248i", "that_mode_mostly_changes": ["O8–H23", "Si5–H23"], "free_energy_at_25_C_kJ_per_mol": {"ωB97M-V": 147.7, "PBE0-D3(BJ)": 139.8, "r²SCAN-D4": 129.6, "LC-ωPBE-D3(BJ)": 159.1, "ωB97M-V in C-PCM": 135.1}, "energy_without_thermal_terms_by_ωB97M-V_kJ_per_mol": 88.3, "centre": "Ge2", "centre's_charge": 1.37, "centre's_neighbours": [{"atoms": "Ge2–Si5", "group": "SiH₃, which leaves", "length_ang": 4.024, "bond_order": 0, "charge": 0.03}, {"atoms": "Ge2–O1", "group": "OH", "length_ang": 1.77, "bond_order": 0.82, "charge": -0.87, "hydrogen_bonds_accepted": 1, "angle_from_the_leaving_atom": 88}, {"atoms": "Ge2–O3", "group": "OH", "length_ang": 1.804, "bond_order": 0.73, "charge": -0.84, "hydrogen_bonds_accepted": 1, "angle_from_the_leaving_atom": 69}, {"atoms": "Ge2–Si4", "group": "SiH₃", "length_ang": 2.402, "bond_order": 0.9, "charge": 0.43, "angle_from_the_leaving_atom": 73}, {"atoms": "Ge2–F6", "group": "F", "length_ang": 1.794, "bond_order": 0.6, "charge": -0.6, "hydrogen_bonds_accepted": 0, "angle_from_the_leaving_atom": 169}], "other_changing_bonds": [{"atoms": "O1–H11", "length_ang": 1.029, "bond_order": 0.65}, {"atoms": "Si5–H23", "length_ang": 1.818, "bond_order": 0.6}, {"atoms": "O8–H11", "length_ang": 1.543, "bond_order": 0.19}, {"atoms": "O8–H23", "length_ang": 1.284, "bond_order": 0.36}], "other_imaginary_modes_counted_as_real_per_cm": ["3i"]}, {"point": "the products' complex", "molecules": "GeSiH₆O₃F⁻ + SiH₄ + NH₄⁺ + 2 H₂O", "free_energy_at_25_C_kJ_per_mol": {"ωB97M-V": 8.5, "PBE0-D3(BJ)": 28.2, "r²SCAN-D4": 10.9, "LC-ωPBE-D3(BJ)": 22.3, "ωB97M-V in C-PCM": -1.8}, "energy_without_thermal_terms_by_ωB97M-V_kJ_per_mol": -64.1, "centre": "Ge2", "centre's_charge": 1.33, "centre's_neighbours": [{"atoms": "Ge2–Si5", "group": "SiH₄, which leaves", "length_ang": 4.337, "bond_order": 0, "charge": 0.57}, {"atoms": "Ge2–O1", "group": "OH", "length_ang": 1.821, "bond_order": 0.72, "charge": -0.9, "hydrogen_bonds_accepted": 0}, {"atoms": "Ge2–O3", "group": "OH", "length_ang": 1.825, "bond_order": 0.69, "charge": -0.85, "hydrogen_bonds_accepted": 1}, {"atoms": "Ge2–Si4", "group": "SiH₃", "length_ang": 2.387, "bond_order": 0.9, "charge": 0.39}, {"atoms": "Ge2–F6", "group": "F", "length_ang": 2.056, "bond_order": 0.32, "charge": -0.67, "hydrogen_bonds_accepted": 1}, {"atoms": "Ge2–O10", "group": "OH", "length_ang": 1.889, "bond_order": 0.59, "charge": -0.88, "hydrogen_bonds_accepted": 1}]}], "barrier": {"at_25_C_kJ_per_mol": {"ωB97M-V": 147.7, "PBE0-D3(BJ)": 139.8, "r²SCAN-D4": 135.5, "LC-ωPBE-D3(BJ)": 159.1, "ωB97M-V in C-PCM": 135.1}, "range_over_the_methods_kJ_per_mol": 24.0, "that_range_as_percent_of_ωB97M-V's_barrier": 16, "by_ωB97M-V_it_runs": "from the separate reactants to saddle 3", "its_parts_by_ωB97M-V_kJ_per_mol": {"energy_in_a_vacuum": -16.6, "the_continuum": 104.9, "zero_point_energy": -4.5, "thermal_enthalpy": -6.7, "minus_T_times_entropy": 70.6}, "the_same_rise_by_the_structures'_B3LYP-D4_kJ_per_mol": 152.9}, "rates": [{"celsius": 25, "barrier_by_ωB97M-V_kJ_per_mol": 147.7, "log10_of_the_rate_per_second_with_1_mol_per_L_of_etchant_with_its_parts_together": {"ωB97M-V": -13.1, "PBE0-D3(BJ)": -11.7, "r²SCAN-D4": -10.9, "LC-ωPBE-D3(BJ)": -15.1, "ωB97M-V in C-PCM": -10.9}}, {"celsius": 80, "barrier_by_ωB97M-V_kJ_per_mol": 159.9, "log10_of_the_rate_per_second_with_1_mol_per_L_of_etchant_with_its_parts_together": {"ωB97M-V": -10.8, "PBE0-D3(BJ)": -9.6, "r²SCAN-D4": -9.1, "LC-ωPBE-D3(BJ)": -12.5, "ωB97M-V in C-PCM": -8.9}}], "net_reaction": {"about": "That bond's reaction with the neutral reagent, between separate molecules in the continuum with no explicit water, each at 1 mol/L but for water, which is pure. Against eight measured equilibria, ωB97M-V's net reactions are 28 kJ/mol (109%) too favourable for the four in which HF replaces a borate's OH, and 6 (47%) off on average for the rest. Against the NBS tables (Wagman et al., J. Phys. Chem. Ref. Data 11, Suppl. 2, 1982), ωB97M-V in SMD hydrates a lone HF 14 kJ/mol (43%) too weakly, and a water 4 kJ/mol (16%) too strongly, which by itself makes the side with HF too high.", "smiles": "F + [OH][Ge]([OH])([SiH3])[SiH3] >> [OH][Ge]([OH])([F])[SiH3] + [SiH4]", "free_energy_at_25_C_kJ_per_mol": {"ωB97M-V": -73.9, "PBE0-D3(BJ)": -56.6, "r²SCAN-D4": -72.8, "LC-ωPBE-D3(BJ)": -64.5, "CCSD(T)": -65.0, "ωB97M-V in C-PCM": -73.4}, "energy_without_thermal_terms_by_ωB97M-V_kJ_per_mol": -66.2}, "other_saddles_or_held_points": {"about": "These are the structures' own B3LYP-D4 energies, with no thermal terms, above the reactants' complex. None is on the paths above.", "list": [{"between": ["intermediate 2", "a side reaction's product"], "is_a_saddle": true, "energy_kJ_per_mol": 143.8, "changing_bonds_ang": ["Ge–Si 3.67"]}]}, "starts_in_the_search": 8794, "series": ["Ge–SiH₃, with OH or SiH₃ on the centre, in which what changes is the number of SiH₃ groups on the centre", "Ge(SiH₃)–SiH₃, with H or OH on the centre, in which what changes is the number of OH groups on the centre", "Ge(SiH₃)–SiH₃, with OH or F on the centre, in which what changes is the number of F groups on the centre", "M(OH)₂ with two M′H₃ groups, one of which leaves, in which what changes is the elements M and M′", "Ge(SiH₃)(OH)₂–SiH₃ with each etchant"], "structures_ang": {"the separate cluster": ["O -0.869 -1.745 0.795", "Ge -0.064 -0.153 0.389", "O 0.074 0.758 1.970", "Si 2.197 -0.765 -0.128", "Si -1.464 1.079 -1.136", "H -1.830 -1.659 0.901", "H -0.764 1.171 2.234", "H 2.761 -1.532 1.010", "H 2.994 0.466 -0.354", "H 2.204 -1.599 -1.355", "H -0.835 2.392 -1.423", "H -1.609 0.303 -2.392", "H -2.795 1.282 -0.510"], "the reactants' complex": ["O -0.291 -1.461 0.256", "Ge 1.242 -0.524 0.587", "O 0.807 1.250 0.549", "Si 2.799 -0.987 -1.192", "Si 1.685 -0.982 2.897", "F -2.006 1.352 -2.046", "N -2.035 1.540 0.601", "O 0.450 2.194 -1.989", "O -2.515 -1.070 1.740", "O -1.256 -1.107 -2.249", "H -0.614 -1.359 -0.680", "H 0.770 1.603 -0.379", "H 3.140 -2.431 -1.177", "H 4.030 -0.180 -0.998", "H 2.167 -0.634 -2.488", "H 2.883 -0.226 3.339", "H 0.503 -0.560 3.691", "H 1.917 -2.437 3.079", "H -2.148 1.480 -0.450", "H -1.013 1.573 0.791", "H -2.498 2.374 0.971", "H -2.410 0.685 1.058", "H 0.949 1.690 -2.649", "H -0.496 1.886 -2.083", "H -2.287 -1.107 2.681", "H -1.672 -1.283 1.260", "H -0.539 -1.124 -2.901", "H -1.562 -0.153 -2.219"], "saddle 1": ["O -1.198 -0.188 0.849", "Ge 0.234 -1.126 0.180", "O 1.057 -1.636 1.745", "Si -0.606 -3.045 -1.004", "Si 1.842 0.370 -0.800", "F -1.560 0.147 -1.686", "N -0.326 1.983 2.318", "O 1.929 0.531 3.180", "O -1.077 2.702 -1.487", "O -0.973 -0.450 -4.138", "H -1.654 0.087 0.015", "H 0.549 -2.298 2.240", "H -0.207 -2.953 -2.430", "H -0.035 -4.285 -0.416", "H -2.084 -3.077 -0.892", "H 3.208 -0.139 -0.517", "H 1.637 0.443 -2.265", "H 1.681 1.714 -0.194", "H -0.763 1.221 1.734", "H 0.540 1.579 2.749", "H -0.974 2.293 3.049", "H -0.080 2.781 1.723", "H 1.644 -0.311 2.744", "H 2.008 0.318 4.122", "H -1.280 1.732 -1.591", "H -1.807 3.157 -1.930", "H -1.189 -0.247 -3.186", "H -0.517 -1.303 -4.110"], "intermediate 1": ["O 1.109 0.715 2.167", "Ge 1.413 0.328 0.325", "O 0.206 1.620 -0.226", "Si 3.678 1.005 -0.049", "Si 0.669 -1.945 0.379", "F 1.481 -0.088 -1.828", "N -2.377 0.922 0.546", "O -0.770 -0.328 -3.090", "O -2.963 -0.894 -1.565", "O -1.344 0.015 3.036", "H 1.327 1.630 2.402", "H 0.236 1.649 -1.196", "H 4.310 1.536 1.190", "H 3.711 2.066 -1.089", "H 4.474 -0.157 -0.520", "H 1.689 -2.804 -0.275", "H 0.471 -2.431 1.771", "H -0.615 -2.080 -0.353", "H -1.460 1.312 0.218", "H -2.695 0.215 -0.154", "H -2.200 0.482 1.473", "H -3.075 1.666 0.637", "H -0.630 -0.951 -3.818", "H 0.109 -0.269 -2.617", "H -2.152 -0.740 -2.116", "H -2.886 -1.813 -1.266", "H -0.417 0.265 2.766", "H -1.300 -0.928 3.252"], "saddle 2": ["O -0.651 0.393 1.671", "Ge -0.394 1.818 0.617", "O -0.741 1.422 -1.115", "Si 1.480 3.168 1.202", "Si 2.455 0.352 -0.951", "F -1.921 2.736 0.908", "N -0.088 -2.603 -1.030", "O -2.956 -0.923 1.172", "O 0.962 -1.804 1.449", "O -2.238 -0.811 -1.455", "H -1.532 -0.052 1.517", "H -1.760 0.058 -1.418", "H 2.513 2.285 1.782", "H 1.935 3.830 -0.039", "H 1.042 4.178 2.200", "H 2.455 -0.878 -1.857", "H 3.067 -0.329 0.274", "H 3.734 0.992 -1.474", "H -0.378 -3.587 -1.039", "H 0.639 -2.461 -1.740", "H 0.301 -2.352 -0.085", "H -0.908 -1.991 -1.248", "H -3.751 -0.401 1.364", "H -2.873 -0.918 0.188", "H 1.840 -1.459 1.212", "H 0.416 -0.990 1.586", "H 0.143 1.118 -1.443", "H -2.791 -0.792 -2.250"], "intermediate 2": ["O -1.395 0.589 1.791", "Ge -0.504 1.628 0.644", "O -0.767 1.032 -1.024", "Si 1.744 2.037 1.348", "Si 2.246 0.664 -2.333", "F -1.468 3.143 0.640", "N 0.655 -1.973 -0.347", "O -3.568 -0.705 0.866", "O 0.228 -1.560 2.403", "O -2.011 -1.359 -1.280", "H -2.234 0.178 1.436", "H -1.626 -0.444 -1.298", "H 2.492 0.774 1.176", "H 2.287 3.126 0.509", "H 1.686 2.437 2.774", "H 2.243 0.731 -3.853", "H 3.257 -0.467 -2.178", "H 3.194 1.823 -2.065", "H 1.164 -2.833 -0.573", "H 1.135 -1.160 -0.778", "H 0.597 -1.844 0.693", "H -0.307 -2.007 -0.736", "H -4.300 -0.130 0.595", "H -3.159 -1.018 0.022", "H 0.980 -1.227 2.915", "H -0.373 -0.784 2.293", "H 0.141 0.877 -1.462", "H -2.337 -1.531 -2.176"], "saddle 3": ["O -0.784 -1.644 0.336", "Ge -1.275 -0.967 -1.225", "O 0.242 -0.299 -1.936", "Si -3.292 0.326 -1.392", "Si -0.452 2.681 0.262", "F -1.485 -2.480 -2.165", "N 2.531 0.430 -0.451", "O -0.348 0.179 2.091", "O 2.197 -0.683 2.087", "O 1.544 -3.037 0.694", "H -0.671 -0.928 1.066", "H 0.083 0.315 -2.672", "H -3.456 1.066 -0.123", "H -3.162 1.224 -2.558", "H -4.383 -0.657 -1.588", "H -1.164 2.537 -1.064", "H -1.070 3.951 0.798", "H 0.909 3.166 -0.190", "H 1.686 0.160 -1.003", "H 3.370 0.045 -0.898", "H 2.608 1.452 -0.422", "H 2.450 0.051 0.530", "H -0.430 1.232 1.359", "H -0.991 0.291 2.808", "H 2.070 -1.593 1.737", "H 1.268 -0.354 2.227", "H 0.667 -2.616 0.509", "H 1.337 -3.847 1.183"], "the products' complex": ["O -1.770 0.978 2.752", "Ge -0.804 0.904 1.209", "O -0.914 -0.748 0.440", "Si 0.009 2.834 0.065", "Si 0.649 -0.256 -2.709", "F -2.589 1.364 0.298", "N 1.149 -2.543 0.473", "O -3.241 -0.634 -1.257", "O 2.958 -0.415 0.871", "O 0.780 0.482 2.148", "H -2.689 1.187 2.521", "H -1.671 -0.843 -0.174", "H -0.389 2.787 -1.361", "H -0.606 4.024 0.706", "H 1.486 2.939 0.166", "H -0.751 0.220 -2.799", "H 0.667 -1.716 -2.448", "H 1.354 0.450 -1.614", "H 1.977 -1.915 0.587", "H 1.229 -3.080 -0.397", "H 1.093 -3.191 1.265", "H 0.293 -1.926 0.445", "H 1.344 0.016 -3.992", "H -2.921 -0.447 -2.153", "H 3.667 -0.504 1.524", "H 2.195 -0.002 1.364", "H -3.135 0.219 -0.766", "H 0.628 -0.185 2.835"]}, "run_times": ["search by a learned potential (OrbMol-v2) plus a model of solvation (28 atoms): 721 s on 32 vCPUs (AMD EPYC).", "convergence of saddles, with the descents to their ends, by B3LYP-D4 in C-PCM water, in PySCF, 4 runs (28 atoms): 722 to 1,191 s each on 8 vCPUs (AMD EPYC).", "relaxation of the lowest candidates by B3LYP-D4 in C-PCM water, in PySCF, 4 runs (28 atoms): 385 to 478 s each on 8 vCPUs (AMD EPYC).", "vibrations by B3LYP-D4 in C-PCM water, in PySCF, 7 runs (28 atoms): 518 to 744 s each on 32 vCPUs (AMD EPYC, Intel Xeon).", "search by a learned potential (OrbMol-v2) plus a model of solvation, 2 runs (13 to 15 atoms): 35 to 397 s each on 16 vCPUs (AMD EPYC).", "relaxation of the lowest candidates by B3LYP-D4 in C-PCM water, in PySCF, 5 runs (2 to 15 atoms): 12 to 152 s each on 4 vCPUs (AMD EPYC, Intel Xeon).", "vibrations by B3LYP-D4 in C-PCM water, in PySCF (13 atoms): 110 s on 16 vCPUs (Intel Xeon).", "vibrations by B3LYP-D4 in C-PCM water, in PySCF, 4 runs (2 to 15 atoms): 7 to 250 s each on 4 vCPUs (AMD EPYC).", "search by a learned potential (OrbMol-v2) plus a model of solvation, 3 runs (2 to 10 atoms): 11 to 65 s each on 4 vCPUs (AMD EPYC).", "def2-TZVPD single points in PySCF, in four functionals in SMD water, and in ωB97M-V also in C-PCM and a vacuum, 12 runs (2 to 28 atoms): 11 to 1,209 s each on 4 vCPUs (AMD EPYC)."]}